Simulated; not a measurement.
{"step": "Nb(CH3)2Cl2* → Nb(CH3)Cl2* + CH3*", "face": "NbSi₂(10-12)", "about": "Part of a network of reactions for the thermal atomic layer deposition of NbSi2 on itself. The slab was cut from the crystal at rev-vdW-DF2's lattice (a = 4.810, c = 6.607 Å), and is 7.6 Å thick, with its lowest 52% of atoms held and Si outermost. In rev-vdW-DF2 it had the lowest surface energy, by only 1 to 3%, of 24 endings of 6 low-index faces that aren't polar, each in its smallest cell, at chemical potentials midway between those of the film's equilibria with its two neighbouring solids. In rev-vdW-DF2's tests of this slab with Cl, CO and an adatom, a finer k-mesh than the energies' moved an energy of adsorption by up to 0.006 eV (0.5%), a wider cell (where the site was the same) by 0.01 eV (1.0%), and more held layers by 0.03 eV (2.5%), where the percentages are of those energies' mean size.", "method": "Plane-wave PAW DFT in our DFT code. rev-vdW-DF2 made the structures and vibrations, from starts that learned potentials proposed, and r²SCAN+rVV10, optB88-vdW and RPBE are single points on those structures. optB88-vdW is close kin to rev-vdW-DF2, so their agreement shows little, and RPBE has no dispersion, so it binds large fragments too weakly. A star marks what is adsorbed. Each fragment is alone in its cell on a clean face, where a film that grows is crowded and rough. Energies are electronic, with no zero-point energy unless they say so. The slab is Nb27Si60, with its lowest 45 atoms held, in a cell of 1.53 nm² by 25 Å, with a dipole correction. Its k-mesh is 2×2 shifted for structures and 3×3 shifted for energies, which are extrapolated from a Gaussian smearing of 0.2 eV. Each energy had a search for lower electronic states. rev-vdW-DF2's also tested for a magnet, and the other methods have spin only where it found one. Wavenumbers are with the slab held still, so by the reduced mass the stretch of a bond to one of its atoms is too low, by up to about half where that atom is much the lighter. Reactants and products are each at their lowest found, and apart, from runs that aren't among those timed here. Atoms count as bonded within 1.22 times the sum of their covalent radii plus 0.1 Å, and hollows of different stacking aren't told apart.", "search": "The learned potential PET-MAD began 18 scans and 40 guesses with the bonds half made, and refined the lowest, which it also tried at 24 other places. Another learned potential climbed from 32 copies of the lowest tops. A second search began from a low pose of Nb(CH3)2Cl2* that DFT had relaxed, and DFT also tried pulling that apart. DFT tried 5 of the lowest paths, and a lower one may exist. Moves between sites and conformers are taken to be faster than the step. One calculator jumped between all these structures, which is the likely cause of any warning on its trajectory's energy.", "known_errors": ["Against 15 barriers of small molecules on Ru, Rh, Ir and NiAl, derived from measurements (three are those of functionals that match molecular beams, one of them RPBE), the mean absolute error was 0.41 eV (46% of the mean size) in rev-vdW-DF2, 0.50 (55%) in r²SCAN+rVV10, 0.35 (39%) in optB88-vdW and 0.16 (18%) in RPBE. On average rev-vdW-DF2 put the 7 from the gas 0.56 eV (77%) too low, the 5 splittings on the surface 0.29 eV (31%) too low and the 3 recombinations 0.28 eV (22%) too high. In rev-vdW-DF2, 29 differences between them of over 0.2 eV (0.87 on average) were 58% off, and 86% had the right sign. So rev-vdW-DF2 missed our pass mark (0.2 eV and 25%, with differences under 50% off and 85% right in sign). RPBE met it. Trends between faces are barely tested. No measured case had a halogen, a precursor or a large ligand, or was on Mo or a silicide.", "In all 26 whole reactions that were checked against tabulated enthalpies (of metal halides, carbonyls and RuO₄), all four methods put the way from the gaseous precursor to the film too far uphill, by a mean 1.6 to 1.9 eV a molecule (47% to 57% of the mean size). Their spread doesn't show this error, and how it's shared among the steps is unknown.", "A random 162 steps were searched again on PET-MAD alone, about three times as hard and from another seed. In rev-vdW-DF2 its top was over 0.1 eV lower (about 14% of a typical barrier) in 24, and that much higher in 11. Only 10 of the lower ones were converged saddles that lead to the products, and those were at most 0.5 eV lower.", "As a test of the program alone, VASP made r²SCAN+rVV10 single points on the same structures for 1099 steps of smaller fragments without spin. Its barriers differed from our DFT code's by a mean 0.004 eV (0.6% of their mean size), and by at most 0.03."], "outcome": "On the lowest proposed path DFT couldn't converge this step's saddle, so the barrier is only an estimate, which may be too high or too low. The top is no stationary point: DFT relaxed it with its reacting coordinates held where PET-MAD's path was highest, and with springs on any other bond within the adsorbate that was about to part. ", "reaction_energy_eV": {"rev-vdW-DF2": -1.06, "r²SCAN+rVV10": -1.36, "optB88-vdW": -1.02, "RPBE": -1.37, "range": "0.35 eV, 29% of their mean size (0.34 eV without RPBE)", "signs": "agree"}, "in_rev-vdW-DF2": {"apart": {"Nb(CH3)2Cl2*": "Nb to 3 Nb and 3 Si; C to 1 Si; Cl to 1 Nb; Cl to 2 Nb", "Nb(CH3)Cl2*": "Nb to 2 Nb and 4 Si; C to 1 Nb; H to 1 Nb; Cl to 1 Nb", "CH3*": "C to 1 Nb and 1 Si; H to 1 Nb"}, "at_the_top": {"bonds_to_the_slab_Å": {"Nb1–Si(s)": [2.52, 2.65, 2.8], "Nb1–Nb(s)": [3.17, 3.17, 3.21], "C2–Si(s)": [1.94], "Cl10–Nb(s)": [2.59], "Cl11–Nb(s)": [2.49, 2.64]}, "own_bonds_Å": {"Nb1–C6": 2.24, "Nb1–Cl10": 2.54, "Nb1–Cl11": 2.53}, "bader_charge_e": -0.98, "bader_charges_e": {"Nb1": 1.27, "C2": -0.68, "C6": -0.39, "Cl10": -0.62, "Cl11": -0.64}, "work_function_eV": {"clean": 4.98, "with_it": 4.81}, "d_band_centre_of_the_bonded_atoms_when_clean_eV": 0.61, "largest_move_of_a_slab_atom_Å": 1.51, "wavenumbers_cm-1": "37 86 93 106 132 148 156 174 183 193 229 248 257 265 293 444 467 580 627 655 731 1135 1199 1360 1377 1389 1402 2910 2922 2983 3011 3012 3019", "structure_Å": "Nb1 0.00 0.00 0.80; C2 0.41 -2.61 2.09; H3 1.41 -3.01 2.30; H4 0.25 -1.75 2.75; H5 -0.37 -3.35 2.32; C6 -0.78 0.44 2.86; H7 -1.36 1.37 2.93; H8 0.03 0.48 3.60; H9 -1.46 -0.39 3.12; Cl10 2.31 -0.19 1.86; Cl11 -0.26 2.51 0.58; Si(s) 0.48 -0.44 -1.92; Nb(s) 1.40 2.01 -1.21; Nb(s) -1.87 -1.67 -1.21; Nb(s) 2.70 -0.86 -0.61; Si(s) -2.46 0.49 -0.04; Si(s) 0.30 -2.41 0.16; Nb(s) -1.69 3.13 -1.55"}}, "notes": ["Another path has a saddle in rev-vdW-DF2, at +0.79 eV from this top."], "doubts": ["Some of these results are doubtful; see the notes after them."], "notes_on_the_results": {"doubts": ["Nb(CH3)2Cl2* moves an atom of the slab by 1.51 Å, so it doesn't simply lie on the face as that was cut.", "Nb(CH3)Cl2* moves distant atoms of the slab by up to 0.93 Å, so its energy may include a change of the face itself.", "The top moves an atom of the slab by 1.51 Å, so it doesn't simply lie on the face as that was cut."]}, "run_times": ["a search for a fragment's poses with the learned potential PET-MAD (98 atoms): 1,159 s on 16 vCPUs (Intel Xeon).", "a search for a step's saddles with the learned potential PET-MAD, 2 runs (98 atoms): 823 to 1,934 s each on 16 vCPUs (Intel Xeon).", "rev-vdW-DF2 search for a saddle and its ends in our DFT code, with the learned potential PET-MAD choosing the steps, 6 runs (98 atoms): 240 to 5,144 s each on 16 vCPUs (AMD EPYC, Intel Xeon).", "rev-vdW-DF2 relaxation of a slab in our DFT code (87 atoms): 33 s on 16 vCPUs (AMD EPYC).", "rev-vdW-DF2 single point on a slab in our DFT code, with a search for lower electronic states, 3 runs (87 to 98 atoms): 16 to 469 s each on 16 vCPUs (AMD EPYC, Intel Xeon).", "r²SCAN+rVV10 single point on a slab in our DFT code, with a search for lower electronic states, 2 runs (87 to 98 atoms): 89 to 140 s each on 16 vCPUs (AMD EPYC).", "optB88-vdW single point on a slab in our DFT code, with a search for lower electronic states, 2 runs (87 to 98 atoms): 48 to 59 s each on 16 vCPUs (AMD EPYC).", "RPBE single point on a slab in our DFT code, with a search for lower electronic states, 2 runs (87 to 98 atoms): 24 to 41 s each on 16 vCPUs (AMD EPYC).", "searches for saddles and their ends with a learned potential, and not DFT (98 atoms): 9 s on one shared H100.", "rev-vdW-DF2 force constants of an adsorbate by finite differences in our DFT code, 2 runs (98 atoms): 431 to 603 s each on 16 vCPUs (AMD EPYC)."]}